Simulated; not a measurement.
{"formula": "KHfON", "space_group": "Pca2_1", "property": "electric field gradients and quadrupole couplings", "method": {"name": "r²SCAN", "program": "dft", "known_error": "In our tests on 74 crystals, 83 quadrupole couplings of various elements lay typically 10% from the measured ones, and within 25% four times in five, though small ones can be far off."}, "notes": ["The gradients are for atoms at rest. Vzz is the tensor's principal value of largest size. A coupling is the size of eQVzz/h, for the isotope's tabulated quadrupole moment Q (Stone, IAEA, INDC(NDS)-0833, 2021).", "Spin–orbit coupling is left out, which can move the gradients at and beside Hf. In our tests it moved some heavy elements' by next to nothing, and Bi's in Bi₂Se₃ by over half.", "The remaining notes are on the crystal's structure and ground state.", "The gap in r²SCAN is typically 20 to 30% too narrow, by our tests."], "values": {"sites": {"K": {"Vzz_1e21_V_per_m2": -1.58, "asymmetry": 0.54, "isotope": "39K", "quadrupole_coupling_size_MHz": 2.3, "highest_NQR_line_MHz": 1.2}, "Hf": {"Vzz_1e21_V_per_m2": -13.2, "asymmetry": 0.7, "isotope": "177Hf", "quadrupole_coupling_size_MHz": 1073, "highest_NQR_line_MHz": 218}, "O": {"Vzz_1e21_V_per_m2": -2.51, "asymmetry": 0.27, "isotope": "17O", "quadrupole_coupling_size_MHz": 1.55, "highest_NQR_line_MHz": 0.46}, "N": {"Vzz_1e21_V_per_m2": 1.09, "asymmetry": 0.03, "Vzz_axis": "at 62° to its shortest bond (to Hf)", "isotope": "14N", "quadrupole_coupling_size_MHz": 0.538, "highest_NQR_line_MHz": 0.408}}}, "structure": {"cell": {"a": 6.402, "b": 8.356, "c": 5.603}, "sites": [["K", "4a", 0.0733, 0.1286, 0], ["Hf", "4a", 0.087, 0.6032, 0.0301], ["O", "4a", 0.0067, 0.1826, 0.4839], ["N", "4a", 0.1188, 0.5638, 0.391]], "relaxed_in": "r²SCAN", "starting_structure": "a calculated one from the Open Quantum Materials Database"}, "ground_state": {"method": "r²SCAN", "program": "dft", "energy_above_hull_meV_per_atom": 74, "magnetic_order": "none"}, "notes_on_the_results": {"notes": ["Among the atoms of N, Vzz lies along 4 different directions.", "By Löwdin's projections, N's p orbital along the axis of Vzz holds 1.46 electrons, and the two across it 1.45 each on average. These counts move charge from anions to cations, so they compare only between sites with like neighbours, and to about 0.03 electron. In our tests an imbalance of under 0.2 electron followed the gradient poorly."]}, "run_times": {"this_property": ["r²SCAN single point with electric field gradients (16 atoms, 144 k-points): 49 s on 4 vCPUs (Intel Xeon).", "r²SCAN single point (16 atoms, 144 k-points): 54 s on 4 vCPUs (Intel Xeon).", "Together these used 6.9 vCPU-minutes."]}}